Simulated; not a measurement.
{"formula": "SrCuSeF", "space_group": "P4/nmm", "property": "quasiparticle band gap", "method": {"name": "G₀W₀ from r²SCAN with the DFT code's correction for the incomplete basis, without phonons or spin–orbit coupling, but for the values that name the coupling", "program": "The DFT code, with the basis correction from", "known_error": "In our tests on 40 compounds of Cu, G₀W₀ from r²SCAN with the basis correction and the self-energy's diagonal alone missed 26 measured band gaps by 0.3 eV on average (by 14% in the median) and by 0.8 at worst, and was too wide in 6 and too narrow in 20. It lay from 0.19 eV below to 0.78 eV above the 14 measured optical gaps, which excitons can lower, and differed from them by 7% in the median. Spin–orbit coupling was included in those tests."}, "notes": ["For the gap with spin–orbit coupling, each band edge is moved as the coupling moves it in r²SCAN.", "Excitons absorb light below this gap: by some tens of meV in a covalent semiconductor, by up to several tenths of an eV in an oxide, and by 1 to 4 eV where molecular ions or separate groups, such as NO₂⁻ or VO₄³⁻, hold them."], "caution": "Some of these results are doubtful; see the notes after them.", "values": {"band_gap_eV": 2.84, "gap_type": "direct, or nearly so", "valence_top_at": "Γ", "conduction_bottom_at": "Γ", "least_direct_gap_eV": 2.84, "numerical_error_eV": 0.25, "quasiparticle_weight_at_valence_top": 0.74, "quasiparticle_weight_at_conduction_bottom": 0.81, "gap_between_the_same_states_in_r²SCAN_eV": 1.75, "gap_between_the_same_states_with_bare_exchange_eV": 10.8, "band_gap_with_spin_orbit_eV": 2.8, "least_direct_gap_with_spin_orbit_eV": 2.8}, "measured": ["Measured on SrCuSeF (P4/nmm): band gap 2.8 eV (film, UV-vis-NIR optical transmission).", "Measured on SrCuSeF (P4/nmm): optical gap 2.8 eV (at an unstated temperature, by optical transmission, on a film)."], "structure": {"origin_choice": 2, "cell": {"a": 4.05, "c": 8.846}, "sites": [["Sr", "2c", 0.25, 0.25, 0.3392], ["Cu", "2a", 0.75, 0.25, 0], ["Se", "2c", 0.25, 0.25, 0.8318], ["F", "2b", 0.75, 0.25, 0.5]], "relaxed_in": "r²SCAN", "starting_structure": "a calculated one from the Materials Project"}, "ground_state": {"method": "r²SCAN", "program": "dft", "energy_above_hull_meV_per_atom": 0, "band_gap_eV": 1.75, "magnetic_order": "none"}, "notes_on_the_results": {"notes": ["Other k-points, in another valley or along a flat band, lie so near an edge in energy that whether the gap is direct is too close to tell. Taken at face value, the valence band is 0.01 eV lower at Z than at Γ.", "On 50 k-points, with the screening and the empty bands cut off at 100 eV, G₀W₀'s gap is an unconverged 2.31 eV between the final edge states. Extrapolating the mesh, from 16 and 50 points, changes that by +0.03 eV. The DFT code's own correction for the incomplete basis, taken from two further runs on that finer mesh, one without it and one with it and with the program's own choice of bands and screening cutoff, changes it by +0.51 eV. The numerical error is about ±0.25 eV, mostly from the basis. The basis's share of that error isn't measured for this crystal, but is taken as 40% of the correction, and at least 0.25 eV.", "The compact d levels of Cu converge very slowly with the basis in GW, so where they form a band edge, the gap rests on the DFT code's correction for that basis, and may be off by a few tenths of an eV.", "As is usual, this G₀W₀ takes only the self-energy's diagonal, and linearises the quasiparticle equation. The weights Z are from the runs without the basis correction.", "The DFT code gives the quasiparticle levels and their correction for the basis, and our own scripts extrapolate them in k-points and interpolate them onto a denser mesh of k-points."]}, "run_times": {"this_property": ["G₀W₀@r²SCAN quasiparticle energies with their ground state, 2 runs (8 atoms, 381 bands, 100 eV screening cutoff): 14 s (16 k-points) and 41 s (50 k-points) on 4 vCPUs (AMD EPYC).", "r²SCAN single point with band energies (8 atoms, 64 k-points, bands at 12 k-points): 9 s on 4 vCPUs (AMD EPYC).", "G₀W₀@r²SCAN quasiparticle energies without the basis correction, with their ground state (8 atoms, 50 k-points, 381 bands, 100 eV screening cutoff): 42 s on 4 vCPUs (Intel Xeon).", "G₀W₀@r²SCAN quasiparticle energies with the basis correction, with their ground state (8 atoms, 50 k-points, 260 bands, 100 eV screening cutoff): 38 s on 4 vCPUs (Intel Xeon).", "r²SCAN+SOC single point with band energies (8 atoms, 64 k-points, with a search for the band edges over many further k-points): 9 s on 16 vCPUs (AMD EPYC).", "Together these used 12 vCPU-minutes."]}}